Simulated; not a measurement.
{"formula": "Ba3Ag2P4", "space_group": "C2/m", "property": "orbital make-up of the electronic states", "method": {"name": "r²SCAN+rVV10, with Löwdin's projections of the states", "program": "our DFT code", "known_error": "In our tests on 61 crystals, our DFT code and VASP agreed within 0.05 eV on a centre and 1 point on a share nine times in ten, but another choice of orbitals often changes a share by 10 to 60% of itself, and typically moves a centre by 0.1 eV, or by 0.3 for an early metal's d and 0.7 for a metal's p."}, "notes": ["Our DFT code projects the states on free atoms' orbitals, made orthogonal by Löwdin's method, and our own script averages over energy, so counts and shares are approximate.", "A shell's centre is the mean energy of the middle 80% of its filled states, over all its element's atoms, and its marks are the means around their 10% and 90% points. Its count includes its share of the bonds, so a formally empty shell has one too.", "Energies are from the Fermi level, and states are counted down to −12 eV, or −17 for Ba 5p and P 3p. A shell may have gaps between its marks, so its centre is a mean and needn't be a level. Weight in a distant band can pull a mark far out, and the centre too.", "Densities of states are of both spins, and are converged to about 5%, except beside narrow peaks and in dips. Those at the Fermi level are averaged over about 0.1 eV, so beside a steep edge they take in its tail.", "The rest of the states lies in shells that aren't named, such as most elements' outer s, or in no orbital, as between the atoms. Most metals' empty p shells aren't projected on, so their neighbours' counts and shares take in part of that weight.", "The empty d shell of Ba is projected on for the shares, and not for the counts.", "The d shell of Ba is wide enough to take in part of the neighbours' states, so its weight at the Fermi level can be too high.", "These states are calculated without spin–orbit coupling, which would split Ba 5p."], "values": {"filled_shells": {"Ba 5p": {"electrons_per_atom": 6.0, "centre_eV": -14.19, "lower_mark_eV": -14.6, "upper_mark_eV": -13.1}, "Ag 4d": {"electrons_per_atom": 9.8, "centre_eV": -5.98, "lower_mark_eV": -6.5, "upper_mark_eV": -4.8}, "P 3p": {"electrons_per_atom": 4.2, "centre_eV": -3.66, "lower_mark_eV": -7.9, "upper_mark_eV": -1.5}}, "states_at_the_fermi_level_per_eV_per_atom": 0.36, "mean_states_per_eV_per_atom_in_ranges_from_the_fermi_level": {"−1.5 to 0 eV": 0.16, "−0.3 to 0 eV": 0.22, "0 to 0.3 eV": 0.43, "0 to 1.5 eV": 0.54}, "shares_at_the_fermi_level_percent": {"Ba 5d": 66, "P 3p": 15, "Ag 4d": 2, "the rest": 17}, "states_at_the_fermi_level_per_eV_per_atom_of_its_element": {"Ba 5d": 0.71, "Ag 4d": 0.031, "P 3p": 0.13}}, "structure": {"cell": {"a": 11.704, "b": 4.495, "c": 8.564, "beta": 95.09}, "sites": [["Ba", "2a", 0, 0, 0], ["Ba", "4i", 0.3359, 0, 0.3272], ["Ag", "4i", 0.3864, 0, 0.7236], ["P", "4i", 0.0578, 0, 0.399], ["P", "4i", 0.2736, 0, 0.9597]], "relaxed_in": "r²SCAN+rVV10", "starting_structure": "a calculated one from the Alexandria database"}, "ground_state": {"method": "r²SCAN+rVV10", "program": "our DFT code", "energy_above_hull_meV_per_atom": 85, "magnetic_order": "none"}, "notes_on_the_results": {"notes": ["Within 1.5 eV of the Fermi level the density of states, per eV and atom and averaged over about 0.1 eV, is highest (0.70) at +1.15 eV. Within 1.5 eV of the Fermi level it is lowest (0.052) at −0.55 eV."]}, "run_times": {"this_property": ["Our DFT code, r²SCAN+rVV10 single point with density of states, 2 runs (9 atoms, 324 k-points, 2,048-point k-mesh for the density of states): 38 to 55 s each on 16 vCPUs (AMD EPYC).", "Of these, the runs added for the analysis of the shells (methods run: r²SCAN+rVV10) used 15 vCPU-minutes.", "Of these, the runs added for the analysis of the Fermi level (methods run: r²SCAN+rVV10) used 10 vCPU-minutes.", "A calculation may also rest on runs that weren't added for it."]}}